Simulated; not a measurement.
{"formula": "SrZnF4", "space_group": "I4_1/a", "property": "surface energy and band edges", "of": {"face": "(0 0 1)", "termination": "2 F, with SrZn at 0.99 Å beneath it as cut"}, "method": {"name": "r²SCAN on a slab, with HSE06 for the band edges that are marked so", "program": "dft", "known_error": "In our tests on ten faces, ionisation energies were on average 0.4 eV off in HSE06 and 0.8 in r²SCAN, and up to 1.1 and 1.7 too low (MgO), and seven faces' affinities 0.3 and 0.4 eV off on average, and up to 0.9 and 1.2; the surface energy is untested."}, "notes": ["The band edges are the crystal's own, and leave out the face's states in the gap.", "The cut breaks 13.5 Sr–F (2.50 Å) bonds per nm², for the two new faces together.", "The slab is bare and stoichiometric. A learned potential (PET-OMat) chose its cut and starting positions, from which r²SCAN relaxed it, with its middle held. A reconstruction may have been missed.", "The remaining notes are on the crystal's structure and ground state.", "The gap of a halide in r²SCAN is typically 25 to 35% too narrow, by our tests."], "values": {"surface_energy_J_per_m2": 0.54, "ionisation_energy_eV": 8.65, "electron_affinity_eV": 2.74, "ionisation_energy_hse06_eV": 9.92, "electron_affinity_hse06_eV": 2.31, "gap_at_face_eV": 5.57, "filled_surface_states_above_valence_top_eV": 0.34, "tensile_surface_stress_averaged_over_directions_N_per_m": 0.4, "outer_atoms_move_out_from_slab_middle_A": {"F": -0.08}}, "structure": {"origin_choice": 2, "cell": {"a": 5.445, "c": 11.635}, "sites": [["Sr", "4a", 0, 0.25, 0.125], ["Zn", "4b", 0, 0.25, 0.625], ["F", "16f", 0.1638, -0.0036, 0.7103]], "relaxed_in": "r²SCAN", "starting_structure": "a measured one from the Crystallography Open Database", "slab": {"atoms": 36, "thickness_A": 17.5, "surface_cell": {"a": 5.45, "b": 5.45, "gamma": 90.0}}}, "ground_state": {"method": "r²SCAN", "program": "dft", "energy_above_hull_meV_per_atom": 17, "magnetic_order": "none"}, "run_times": {"this_property": ["The learned potential PET-OMat, first guess at the structure, which DFT may not use (12 atoms): 11 s on 4 vCPUs (AMD EPYC).", "The learned potential PET-OMat, screening and relaxations of candidate slabs, 3 runs (at most 128 atoms): from 1.8 min (1 face) to 6.4 min (12 faces) on 16 vCPUs, summing to 10 min.", "r²SCAN relaxation in a fixed cell, 8 runs (9 k-points, cell with vacuum): from 9 s (24 atoms, 5 steps) to 43 s (60 atoms, 7 steps) on 16 vCPUs (AMD EPYC), summing to 3.4 min.", "r²SCAN single point, 7 runs: from 11 s (12 atoms, 72 k-points) to 28 s (24 atoms, 16 k-points, cell with vacuum) on 4 vCPUs (AMD EPYC), summing to 2.1 min.", "r²SCAN single point, 8 runs (cell with vacuum): from 12 s (48 atoms, 4 k-points) to 28 s (72 atoms, 9 k-points) on 16 vCPUs (AMD EPYC), summing to 2.5 min.", "r²SCAN single point with band energies, 4 runs (cell with vacuum): from 28 s (36 atoms, 16 k-points, bands at 38 k-points) to 68 s (60 atoms, 12 k-points, bands at 29 k-points) on 16 vCPUs (AMD EPYC), summing to 3.3 min.", "r²SCAN single point with band energies, 2 runs (12 atoms, bands at 1 k-point): 7 s (32 k-points) and 7 s (4×4×4 k-mesh) on 4 vCPUs (AMD EPYC).", "HSE06 single point with band energies (12 atoms, 32 k-points, bands at 1 k-point): 11 s on 16 vCPUs (AMD EPYC).", "HSE06 single point, 4 runs (cell with vacuum): from 26 s (24 atoms, 9 k-points) to 47 s (48 atoms, 4 k-points) on 16 vCPUs (AMD EPYC), summing to 2.5 min.", "Together these used 6.0 vCPU-hours.", "These runs were for 4 cuts of its faces together."]}}